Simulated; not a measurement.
{"material": "Au(001) on WO₂(111) (tugarinovite structure)", "family": "metal films on metallic oxides", "design": {"metal": "Au(001)", "substrate": "WO2(111)"}, "interface": "Au(001) on WO₂(111) (tugarinovite structure)", "metal_structure": "fcc", "model": "A clean film on a clean face, at 0 K. It is strained to a common cell with at least six of its atoms to a layer, and never to a smaller one or a multiple of that, even where the two lattices match, so it usually meets the face at many different sites. The work of adhesion is the work to part them, or twice the metal's surface energy if that is less. The contact angle follows from it by the Young–Dupré equation.", "method": "r²SCAN+rVV10 with PAW at 450 eV, in the DFT code. The learned potential PET-MAD searched for the face's reconstruction and the film's placing, and DFT relaxed the lowest that it found, with the ceramic's lower half held and the film's outer layers rigid. There is no dipole correction. Each material's crystal and surface energy, and an insulator's band edges, were calculated once beforehand, and aren't among this design's timed runs.", "check_against_measurements": {"summary": "No measurement of wetting was found for these crystals, so the values are unchecked. On insulating oxides and halides, the same method's changes were 0.73 J/m² off, against 0.84 for predicting none.", "properties": {}}, "known_limit": "There is no Hubbard U, and no spin unless the metal is a magnet, so the oxide's metal ions at the cut face may be poorly described.", "warnings": ["To fit the cell, the film is strained by over 7% in one direction, far more than a thick film would hold. The work to part is that strained film's, while the metal's surface energy, which sets the contact angle and caps the work of adhesion, is the unstrained one."], "work_of_adhesion_J_per_m2": 1.45, "work_to_part_J_per_m2": 1.45, "work_to_part_before_sides_relax_J_per_m2": 2.13, "work_to_part_by_PET_MAD_J_per_m2": 1.13, "given_back_as_sides_relax_J_per_m2": {"film": 0.22, "ceramic": 0.47}, "contact_angle_degrees": 88, "metal_surface_energy_J_per_m2": 1.39, "ceramic_surface_energy_mean_of_both_faces_J_per_m2": 2.12, "first_layer_above_highest_ceramic_atom_angstrom": 2.1, "first_layer_to_nearest_ceramic_atom": {"Au–O": {"least_angstrom": 2.5, "mean_angstrom": 2.83, "film_atoms": 13, "film_atoms_near_the_least": 7, "near_means_within_angstrom": 0.35}, "Au–W": {"least_angstrom": 2.7, "mean_angstrom": 3.02, "film_atoms": 13, "film_atoms_near_the_least": 8, "near_means_within_angstrom": 0.35}}, "in_the_top_angstrom_of_a_cell_of_the_bare_face": "4 O and 4 W", "area_angstrom2": 109.7, "film_principal_strains": [0.0732, -0.0649], "angle_as_laid_between_film_shortest_in_plane_bond_and_face_shortest_repeat_degrees": 33.3, "k_mesh": [3, 2, 1], "crystals": ["WO₂ is indexed in P21/c, with a = 5.550 Å, b = 4.898 Å, c = 5.660 Å, β = 120.7°, as DFT relaxed it. It started from the Crystallography Open Database's entry 1548686, which PET-MAD relaxed first."], "structure_relaxed_by_PET_MAD": {"cell_angstrom": [[9.744, 0.0, 0.0], [0.127, 11.256, 0.0], [0.0, 0.0, 27.912]], "elements": ["O", "O", "O", "O", "O", "O", "O", "O", "W", "W", "W", "W", "W", "W", "W", "W", "O", "O", "O", "O", "O", "O", "O", "O", "O", "O", "O", "O", "O", "O", "O", "O", "W", "W", "W", "W", "W", "W", "W", "W", "O", "O", "O", "O", "O", "O", "O", "O", "O", "O", "O", "O", "O", "O", "O", "O", "W", "W", "W", "W", "W", "W", "W", "W", "O", "O", "O", "O", "O", "O", "O", "O", "O", "O", "O", "O", "O", "O", "O", "O", "W", "W", "W", "W", "W", "W", "W", "W", "O", "O", "O", "O", "O", "O", "O", "O", "Au", "Au", "Au", "Au", "Au", "Au", "Au", "Au", "Au", "Au", "Au", "Au", "Au", "Au", "Au", "Au", "Au", "Au", "Au", "Au", "Au", "Au", "Au", "Au", "Au", "Au", "Au", "Au", "Au", "Au", "Au", "Au", "Au", "Au", "Au", "Au", "Au", "Au", "Au", "Au", "Au", "Au", "Au", "Au", "Au", "Au", "Au", "Au", "Au", "Au", "Au", "Au"], "positions_angstrom": [[8.556, 10.557, 5.549], [3.621, 4.929, 5.549], [3.515, 7.696, 5.564], [8.324, 2.068, 5.564], [3.521, 2.127, 5.54], [8.456, 7.755, 5.54], [3.762, 10.518, 5.5], [8.57, 4.89, 5.5], [7.28, 0.528, 6.347], [2.472, 6.156, 6.347], [4.708, 8.926, 6.296], [9.516, 3.298, 6.296], [4.653, 3.402, 6.317], [9.588, 9.03, 6.317], [2.529, 0.549, 6.277], [7.464, 6.177, 6.277], [5.902, 1.89, 6.783], [1.093, 7.518, 6.783], [6.139, 10.281, 6.818], [1.204, 4.653, 6.818], [1.343, 10.324, 6.73], [6.152, 4.696, 6.73], [5.966, 7.451, 6.776], [1.031, 1.823, 6.776], [3.743, 9.395, 7.881], [8.551, 3.767, 7.881], [3.498, 0.993, 7.881], [8.433, 6.621, 7.881], [8.269, 0.96, 7.936], [3.46, 6.588, 7.936], [3.657, 3.821, 7.915], [8.592, 9.449, 7.915], [2.433, 10.708, 8.442], [7.242, 5.08, 8.442], [4.844, 2.312, 8.478], [9.779, 7.94, 8.478], [4.866, 7.832, 8.479], [9.675, 2.204, 8.479], [7.2, 10.694, 8.521], [2.264, 5.066, 8.521], [1.027, 0.608, 9.221], [5.963, 6.236, 9.221], [6.224, 3.53, 9.251], [1.415, 9.157, 9.251], [6.122, 9.029, 9.259], [1.187, 3.401, 9.259], [5.734, 0.668, 9.335], [0.926, 6.296, 9.335], [3.765, 2.281, 10.248], [8.69, 7.897, 10.23], [8.283, 10.688, 10.259], [3.341, 5.065, 10.266], [3.438, 10.677, 10.257], [8.257, 5.046, 10.242], [3.817, 7.854, 10.245], [8.622, 2.208, 10.235], [7.29, 9.028, 11.1], [2.345, 3.414, 11.103], [4.792, 6.216, 11.068], [9.581, 0.575, 11.086], [4.681, 0.602, 11.112], [9.611, 6.226, 11.114], [2.454, 9.027, 11.094], [7.276, 3.392, 11.079], [5.932, 10.307, 11.591], [0.981, 4.691, 11.622], [6.166, 7.494, 11.6], [1.21, 1.859, 11.571], [6.103, 1.873, 11.606], [1.267, 7.504, 11.585], [1.078, 10.3, 11.625], [5.904, 4.666, 11.571], [8.502, 0.986, 12.682], [3.702, 6.622, 12.679], [3.522, 9.434, 12.692], [8.352, 3.805, 12.637], [8.413, 9.445, 12.613], [3.447, 3.828, 12.684], [3.587, 1.014, 12.67], [8.524, 6.654, 12.653], [7.113, 2.275, 13.345], [2.308, 7.886, 13.332], [4.907, 10.748, 13.375], [9.695, 5.113, 13.412], [4.906, 5.091, 13.308], [9.823, 10.69, 13.36], [2.212, 2.296, 13.352], [7.179, 7.928, 13.403], [5.871, 3.533, 13.861], [1.074, 9.147, 13.896], [6.053, 0.738, 13.883], [1.276, 6.34, 13.875], [1.191, 0.736, 13.868], [6.139, 6.356, 13.868], [5.915, 9.184, 13.895], [0.987, 3.558, 13.924], [13.33, 10.886, 15.785], [12.899, 8.177, 15.896], [11.312, 5.896, 16.407], [10.747, 3.064, 16.542], [10.253, 11.482, 16.285], [8.604, 9.33, 15.568], [8.521, 6.623, 15.765], [8.217, 3.968, 15.66], [7.776, 12.582, 15.975], [6.24, 10.236, 16.507], [15.469, 7.308, 16.432], [13.86, 5.063, 15.886], [13.438, 13.601, 15.701], [14.972, 12.026, 18.282], [14.238, 9.226, 18.35], [13.401, 6.593, 18.329], [12.812, 3.923, 18.313], [12.102, 12.548, 18.259], [11.512, 9.905, 18.066], [10.327, 7.536, 18.299], [9.477, 4.915, 18.239], [8.918, 13.524, 18.364], [8.336, 10.85, 18.3], [7.573, 8.219, 18.228], [6.671, 5.516, 18.285], [5.865, 3.153, 17.176], [13.12, 10.91, 20.362], [12.341, 8.313, 20.362], [11.562, 5.715, 20.362], [10.784, 3.118, 20.362], [10.132, 11.776, 20.362], [9.353, 9.179, 20.362], [8.574, 6.581, 20.362], [7.795, 3.984, 20.362], [7.143, 12.642, 20.362], [6.364, 10.044, 20.362], [15.329, 7.447, 20.362], [14.551, 4.85, 20.362], [13.899, 13.508, 20.362], [15.004, 11.776, 22.412], [14.225, 9.179, 22.412], [13.446, 6.581, 22.412], [12.667, 3.984, 22.412], [12.015, 12.642, 22.412], [11.236, 10.044, 22.412], [10.458, 7.447, 22.412], [9.679, 4.85, 22.412], [9.027, 13.508, 22.412], [8.248, 10.91, 22.412], [7.469, 8.313, 22.412], [6.69, 5.715, 22.412], [5.912, 3.118, 22.412]]}, "structure_relaxed_by_DFT": {"cell_angstrom": [[9.744, 0.0, 0.0], [0.127, 11.256, 0.0], [0.0, 0.0, 27.912]], "elements": ["O", "O", "O", "O", "O", "O", "O", "O", "W", "W", "W", "W", "W", "W", "W", "W", "O", "O", "O", "O", "O", "O", "O", "O", "O", "O", "O", "O", "O", "O", "O", "O", "W", "W", "W", "W", "W", "W", "W", "W", "O", "O", "O", "O", "O", "O", "O", "O", "O", "O", "O", "O", "O", "O", "O", "O", "W", "W", "W", "W", "W", "W", "W", "W", "O", "O", "O", "O", "O", "O", "O", "O", "O", "O", "O", "O", "O", "O", "O", "O", "W", "W", "W", "W", "W", "W", "W", "W", "O", "O", "O", "O", "O", "O", "O", "O", "Au", "Au", "Au", "Au", "Au", "Au", "Au", "Au", "Au", "Au", "Au", "Au", "Au", "Au", "Au", "Au", "Au", "Au", "Au", "Au", "Au", "Au", "Au", "Au", "Au", "Au", "Au", "Au", "Au", "Au", "Au", "Au", "Au", "Au", "Au", "Au", "Au", "Au", "Au", "Au", "Au", "Au", "Au", "Au", "Au", "Au", "Au", "Au", "Au", "Au", "Au", "Au"], "positions_angstrom": [[8.556, 10.557, 5.549], [3.621, 4.929, 5.549], [3.515, 7.696, 5.564], [8.324, 2.068, 5.564], [3.521, 2.127, 5.54], [8.456, 7.755, 5.54], [3.762, 10.518, 5.5], [8.57, 4.89, 5.5], [7.28, 0.528, 6.347], [2.472, 6.156, 6.347], [4.708, 8.926, 6.296], [9.516, 3.298, 6.296], [4.653, 3.402, 6.317], [9.588, 9.03, 6.317], [2.529, 0.549, 6.277], [7.464, 6.177, 6.277], [5.902, 1.89, 6.783], [1.093, 7.518, 6.783], [6.139, 10.281, 6.818], [1.204, 4.653, 6.818], [1.343, 10.324, 6.73], [6.152, 4.696, 6.73], [5.966, 7.451, 6.776], [1.031, 1.823, 6.776], [3.743, 9.395, 7.881], [8.551, 3.767, 7.881], [3.498, 0.993, 7.881], [8.433, 6.621, 7.881], [8.269, 0.96, 7.936], [3.46, 6.588, 7.936], [3.657, 3.821, 7.915], [8.592, 9.449, 7.915], [2.433, 10.708, 8.442], [7.242, 5.08, 8.442], [4.844, 2.312, 8.478], [9.779, 7.94, 8.478], [4.866, 7.832, 8.479], [9.675, 2.204, 8.479], [7.2, 10.694, 8.521], [2.264, 5.066, 8.521], [1.027, 0.608, 9.221], [5.963, 6.236, 9.221], [6.224, 3.53, 9.251], [1.415, 9.157, 9.251], [6.122, 9.029, 9.259], [1.187, 3.401, 9.259], [5.734, 0.668, 9.335], [0.926, 6.296, 9.335], [3.764, 2.291, 10.253], [8.695, 7.913, 10.245], [8.28, 10.709, 10.274], [3.341, 5.084, 10.277], [3.434, 10.693, 10.263], [8.25, 5.065, 10.253], [3.812, 7.874, 10.253], [8.624, 2.235, 10.249], [7.278, 9.053, 11.082], [2.342, 3.432, 11.088], [4.789, 6.234, 11.058], [9.587, 0.598, 11.07], [4.678, 0.62, 11.09], [9.616, 6.247, 11.094], [2.452, 9.044, 11.073], [7.264, 3.416, 11.058], [5.917, 10.317, 11.606], [0.98, 4.698, 11.625], [6.155, 7.509, 11.61], [1.218, 1.868, 11.596], [6.095, 1.887, 11.616], [1.277, 7.51, 11.608], [1.077, 10.309, 11.63], [5.895, 4.679, 11.596], [8.514, 1.009, 12.682], [3.716, 6.647, 12.68], [3.505, 9.446, 12.683], [8.322, 3.818, 12.653], [8.375, 9.457, 12.649], [3.427, 3.843, 12.69], [3.602, 1.021, 12.669], [8.541, 6.662, 12.664], [7.109, 2.284, 13.332], [2.311, 7.897, 13.331], [4.892, 10.749, 13.368], [9.681, 5.124, 13.383], [4.895, 5.101, 13.31], [9.817, 10.713, 13.333], [2.228, 2.308, 13.352], [7.18, 7.938, 13.379], [5.836, 3.489, 13.852], [1.036, 9.113, 13.871], [6.069, 0.689, 13.86], [1.289, 6.299, 13.867], [1.217, 0.7, 13.877], [6.176, 6.311, 13.853], [5.883, 9.136, 13.897], [0.956, 3.521, 13.904], [13.299, 10.909, 15.782], [12.808, 8.231, 15.928], [11.373, 5.876, 16.308], [10.788, 3.101, 16.422], [10.24, 11.582, 16.242], [8.697, 9.379, 15.634], [8.502, 6.675, 15.785], [8.206, 3.998, 15.671], [7.718, 12.592, 15.943], [6.236, 10.224, 16.397], [15.414, 7.359, 16.342], [13.951, 5.034, 15.923], [13.523, 13.6, 15.697], [14.97, 12.0, 18.176], [14.227, 9.247, 18.254], [13.412, 6.606, 18.248], [12.749, 3.947, 18.247], [12.105, 12.567, 18.155], [11.472, 9.936, 18.004], [10.312, 7.557, 18.139], [9.504, 4.943, 18.124], [8.96, 13.553, 18.258], [8.299, 10.889, 18.211], [7.542, 8.253, 18.138], [6.676, 5.572, 18.174], [5.92, 3.146, 17.257], [13.118, 10.924, 20.202], [12.339, 8.327, 20.202], [11.56, 5.729, 20.202], [10.781, 3.132, 20.202], [10.129, 11.79, 20.202], [9.35, 9.193, 20.202], [8.572, 6.595, 20.202], [7.793, 3.998, 20.202], [7.141, 12.656, 20.202], [6.362, 10.059, 20.202], [15.327, 7.461, 20.202], [14.548, 4.864, 20.202], [13.896, 13.522, 20.202], [15.001, 11.79, 22.252], [14.222, 9.193, 22.252], [13.444, 6.595, 22.252], [12.665, 3.998, 22.252], [12.013, 12.656, 22.252], [11.234, 10.059, 22.252], [10.455, 7.461, 22.252], [9.677, 4.864, 22.252], [9.024, 13.522, 22.252], [8.246, 10.924, 22.252], [7.467, 8.327, 22.252], [6.688, 5.73, 22.252], [5.91, 3.132, 22.252]]}, "run_times": ["search of a film's placings with PET-MAD (148 atoms): 224 s on 16 vCPUs (Intel Xeon).", "r²SCAN+rVV10 relaxation of a slab, 5 runs (52 to 148 atoms): 95 to 749 s each on 16 vCPUs (AMD EPYC, Intel Xeon)."]}